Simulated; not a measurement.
{"formula": "Ta2MnFeIr2Zn2", "space_group": "P-4m2", "property": "Bader charges", "method": {"name": "r²SCAN, with Bader's analysis of the density", "program": "our DFT code", "known_error": "In our tests on over 100 crystals, our DFT code's and VASP's mean charges of an element differed by 0.01 e in the median, and by about 0.3 e at most, in perchlorates, where our DFT code's match a calculation with all the electrons."}, "notes": ["A Bader charge is not an oxidation state: in a salt it's usually smaller, and in an alloy it also counts how the atoms share the space.", "Our own script averages the atoms' charges, and gives any maximum of the density on a bond between two like atoms of a non-metal or metalloid to those atoms.", "Electrons between the atoms, as in an electride, count as an atom's unless the density has a maximum there.", "The values leave out spin–orbit coupling.", "The remaining notes are on the crystal's structure and ground state.", "r²SCAN puts the magnetic metals Cr, Fe and Co too low in energy beside many of their compounds, so one that has been made can seem unstable, most of all where that element is among its competing phases.", "r²SCAN can give a metal moments that are too large, or that the real one lacks, and can choose the wrong order."], "structure": {"cell": {"a": 4.307, "c": 6.277}, "sites": [["Ta", "2g", 0, 0.5, 0.2605], ["Mn", "1a", 0, 0, 0], ["Fe", "1c", 0.5, 0.5, 0.5], ["Ir", "1b", 0.5, 0.5, 0], ["Ir", "1d", 0, 0, 0.5], ["Zn", "2g", 0, 0.5, 0.7465]], "relaxed_in": "r²SCAN", "starting_structure": "a calculated one from the Open Quantum Materials Database"}, "values": {"mean_charges_e": {"Ta": 1.24, "Mn": 0.41, "Fe": 0.03, "Ir": -1.67, "Zn": 0.21}, "mean_basin_volumes_Å3": {"Ta": 13.5, "Mn": 12.0, "Fe": 12.1, "Ir": 21.1, "Zn": 11.6}}, "ground_state": {"method": "r²SCAN", "program": "our DFT code", "energy_above_hull_meV_per_atom": 54, "magnetic_order": "ferrimagnetic"}, "run_times": {"this_property": ["Our DFT code, r²SCAN single point with Bader charges (8 atoms, 720 k-points, spin-polarised): 2.4 min on 4 vCPUs (AMD EPYC)."]}}